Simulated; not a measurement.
{"formula": "BaTa2O6", "space_group": "Pbam", "property": "relaxed structure and formation energy", "method": {"name": "r²SCAN", "program": "dft", "known_error": "On oxides and halides in our tests, it missed measured formation enthalpies by 0.07 eV per atom and volumes by 1% on average. Its competing phases and elements may have used one too. Put on one zero, their energies agreed within 0.13 meV per atom in nine of ten, but about one magnetic run in fifty ended in another state."}, "notes": ["A learned potential took the relaxation's first steps, and DFT finished it. No distortion of lower symmetry was looked for, except any that an order of spins or orbitals brings, so the crystal may be unstable against one.", "The values with spin–orbit coupling rest on a further run, with no atom moved. All the others leave it out.", "The hull is built from a list of measured and predicted phases of these elements, in the same method. Most of those were relaxed by a learned potential and then loosely by DFT, which in a few left the potential's cell as it was.", "In our tests the cohesive energies of 22 transition metals missed by 0.4 eV per atom on average, and a compound carries its elements' errors in proportion.", "A label such as O1 counts that element's sites, in the structure's order.", "The formation energy is relative to bcc Ba, bcc Ta and O₂ molecules.", "In a wide-gap oxide of Ti, V, Nb, Ta, Mo or W, the gap in r²SCAN is typically 0 to 15% below the measured edge of absorption, by our tests."], "structure": {"cell": {"a": 6.097, "b": 10.448, "c": 3.916}, "sites": [["Ba", "2a", 0, 0, 0], ["Ta", "4h", 0.0514, 0.3502, 0.5], ["O", "4g", 0.0862, 0.3473, 0], ["O", "4h", 0.1185, 0.8027, 0.5], ["O", "4h", 0.1959, 0.5359, 0.5]], "relaxed_in": "r²SCAN", "before_relaxation": {"source": "a guess, made by putting other elements into another crystal's structure, and relaxing or resizing it with learned potentials", "space_group": "Pbam", "cell": {"a": 6.067, "b": 10.538, "c": 3.903}, "sites": [["Ba", "2a", 0, 0, 0], ["Ta", "4h", 0.0466, 0.3504, 0.5], ["O", "4g", 0.0848, 0.3498, 0], ["O", "4h", 0.1209, 0.8018, 0.5], ["O", "4h", 0.1982, 0.5354, 0.5]]}}, "values": {"formation_energy_eV_per_atom": -3.283, "energy_above_hull_meV_per_atom": 0, "cohesive_energy_eV_per_atom": 7.17, "band_gap_eV": 3.47, "gap_is_direct": false, "least_direct_gap_eV": 4.08, "density_g_per_cm3": 7.93, "volume_Å3_per_atom": 13.86, "magnetic_order": "none", "formation_energy_with_spin_orbit_eV_per_atom": -3.28, "band_gap_with_spin_orbit_eV": 3.45, "least_direct_gap_with_spin_orbit_eV": 4.05, "dimensions_of_bonding": 3, "is_polar": false, "nearest_neighbours_Å": {"Ta–O": 1.9, "Ba–O": 2.72}, "neighbours": {"Ba": "10 O (4 at 2.72, 4 at 2.93 and 2 at 2.99 Å) [2 more O at 3.67 Å]", "Ta": "6 O at 1.90 to 2.13 Å [TaO₆ octahedron, uneven bonds, angles 76 to 109°]", "O1": "2 Ta at 1.97 Å (168° apart) and 1 Ba at 2.99 Å", "O2": "2 Ta at 1.90 and 2.07 Å (137° apart) and 2 Ba at 2.93 Å", "O3": "2 Ta at 1.92 and 2.13 Å (104° apart) and 2 Ba at 2.72 Å"}, "shortest_distances_of_other_pairs_Å": {"Ta–Ta": 3.19, "Ba–Ta": 3.71, "Ba–Ba": 3.92}, "lowest_mixture_of_other_formulas": [{"formula": "BaTa4O11", "space_group": "R32", "share_of_atoms": 0.667, "formation_energy_eV_per_atom": -3.197, "structure_is_by_analogy": true}, {"formula": "Ba5Ta4O15", "space_group": "P-3m1", "share_of_atoms": 0.333, "formation_energy_eV_per_atom": -3.315, "structure_is_from": "the Materials Project"}], "energy_above_that_mixture_meV_per_atom": -47}, "measured": ["Measured on BaTa2O6 (orthorhombic): band gap 4.1 eV.", "Measured on BaTa2O6 (tetragonal, P4/mbm): band gap 3.8 eV.", "Measured on BaTa2O6 (hexagonal, P6/mmm): density 7.65 g/cm³ (experimental density)."], "notes_on_the_results": {"notes": ["Through its 10 O, Ba shares faces with 2 Ba and 4 Ta, and corners with 8 Ta. Through its 6 O, Ta shares faces with 2 Ba, an edge with 1 Ta, and corners with 4 Ba and 4 Ta (Ta–O–Ta 137 to 168°).", "Another structure of this formula, one from Alexandria in space group P-31m, lies 17 meV per atom above the crystal.", "The relaxed crystal is itself among the listed phases, one built by analogy with a form of BaNb₂O₆.", "No moments survive from a start with parallel spins.", "The band gap is indirect, from the zone-boundary point k = (0, 0, 0.5) to Γ. The least direct gap lies at Γ. Here k is in the reciprocal axes of the conventional cell."]}, "run_times": {"relaxation_and_ground_state": ["The learned potential PET-MAD, first guess at the structure, which DFT may not use (18 atoms): 19 s on 4 vCPUs (AMD EPYC).", "r²SCAN single point, 3 runs (18 atoms): from 7 s (30 k-points) to 19 s (144 k-points) on 4 vCPUs (AMD EPYC), summing to 43 s.", "r²SCAN relaxation (18 atoms, 40 k-points, 6 steps): 17 s on 4 vCPUs (AMD EPYC).", "r²SCAN single point with band energies (18 atoms, 40 k-points, bands at 78 k-points): 9 s on 16 vCPUs (AMD EPYC).", "r²SCAN single point with band energies (18 atoms, 40 k-points, bands at 18 k-points): 11 s on 4 vCPUs (AMD EPYC).", "r²SCAN+SOC single point with band energies (18 atoms, 30 k-points, bands at 13 k-points): 12 s on 16 vCPUs (AMD EPYC).", "Together these used 12 vCPU-minutes."]}}